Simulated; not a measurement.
{"material": "amorphous Si₆₇Al₂₄Ba₉ oxynitride with 48% N", "family": "silicate glasses and oxynitrides", "design": {"base": "Si", "second": "Al", "second_percent": 24, "third": "Ba", "third_percent": 9, "fourth": null, "fourth_percent": 0, "nitrogen": 48}, "nominal_atomic_percent": {"Al": 9.82, "Ba": 3.68, "N": 28.36, "O": 30.72, "Si": 27.42}, "method": "One cell of this glass, which learned potentials quenched from the melt and DFT then relaxed. One cell's values scatter about the glass's. Springs kept the hot anions from pairing. So fast a quench leaves more disorder than a real glass has, and the composition may really crystallise or unmix. VASP then calculated the cells in r²SCAN+rVV10 at one k-point, without spin. A cell counts as relaxed if no force is over 0.15 eV/Å. A learned potential proposes how the ions follow a strain or a field, and directions in which it slides are pinned. That can leave one cell's modulus a fifth too high. The moduli are Voigt's averages, an upper bound. Neighbours are counted within 1.32 times the cation's usual distance to its three nearest anions, and their means are over the cations. The mean bond length averages each kind of bond's median. The formation energy is from the elements' crystals and molecules, whose runs had their own cutoff and k-meshes, with no correction. The electrons' responses are plain r²SCAN's. The spectrum is of independent electrons on a finer mesh, with the empty bands raised by HSE06's shift. Tauc's line is fitted where α is 30,000 to 200,000 per cm, and no gap is given where it ends well below the cells' lowest transitions. The index is at 633 nm, from ε∞ in a finite field, with that spectrum's dispersion.", "check_against_measurements": {"summary": "Against measurements on dense films and bulk glasses of oxides and oxynitrides, this method's mean error, and its root-mean-square error in a change, were: density 1% low and 5% (45 cases); Young's modulus 18% low and 21% (29 cases); index 1% high and 3% (34 cases); dielectric constant κ 3% low and 37% (76 cases); Tauc gap 13% low and 23% (31 cases, and 1 with no value). Over amorphous materials of all sorts, they were 1% high and 2% for 50 bond lengths, and 1% high and 13% for 53 coordination numbers. No formation energy or thermal conductivity was compared.", "properties": {"density": {"bar": "met", "least_change_taken_as_resolved": "12%"}, "Young's modulus": {"bar": "missed, with an error in a change of 21% (23% among films), against a bar of 11% and 64% for predicting no change", "least_change_taken_as_resolved": "26%"}, "refractive index": {"bar": "missed, with an error in a change of 4.1% among films, against a bar of 3.5% and 19% for predicting no change", "least_change_taken_as_resolved": "7%"}, "dielectric constant κ": {"bar": "missed, with an error in a change of 37% (45% among films), against a bar of 15% and 90% for predicting no change", "least_change_taken_as_resolved": "45%"}, "Tauc gap": {"bar": "missed, with an error in a change of 23%, against a bar of 9% and 39% for predicting no change", "least_change_taken_as_resolved": "26%"}, "mean bond length": {"bar": "missed, with an error in a change of 2.7% among films, against a bar of 2% and 22% for predicting no change", "least_change_taken_as_resolved": "4%"}, "mean coordination number": {"bar": "missed, with an error in a change of 13% (15% among films), against a bar of 10% and 69% for predicting no change", "least_change_taken_as_resolved": "17%"}}}, "atoms_in_the_cell": {"Al": 10, "Ba": 4, "N": 28, "O": 31, "Si": 27}, "density_g_per_cm3": 3.237, "youngs_modulus_gpa": 152.4, "mean_coordination": 4.488, "mean_bond_length_angstrom": 1.977, "formation_energy_ev_per_atom": -2.138, "static_dielectric_constant": 7.79, "refractive_index": 1.803, "tauc_gap_ev": 5.021, "bulk_modulus_gpa": 106.418, "shear_modulus_gpa": 60.413, "electronic_dielectric_constant": 3.177, "hse06_gap_between_levels_at_gamma_ev": 4.357, "failures": [], "structure_from_the_learned_potential": {"cubic_cell_side_angstrom": 10.829, "positions_angstrom": {"Al": [[6.417, 8.956, 7.772], [0.989, 3.806, 10.213], [6.172, 9.023, 2.343], [6.502, 3.455, 0.008], [8.35, 10.761, 1.041], [9.485, 2.051, 6.958], [9.995, 6.246, 3.598], [8.982, 5.374, 0.354], [6.816, 3.463, 7.681], [3.237, 4.083, 2.41]], "Ba": [[2.582, 8.1, 1.929], [6.135, 5.553, 4.995], [8.273, 10.782, 4.384], [1.809, 7.095, 8.053]], "N": [[10.718, 2.611, 0.441], [5.229, 1.48, 4.128], [3.058, 10.192, 8.541], [5.422, 4.926, 10.29], [6.325, 7.609, 9.335], [1.723, 0.561, 10.624], [5.896, 10.579, 8.473], [7.284, 3.576, 3.713], [8.626, 3.612, 7.722], [9.852, 0.074, 6.505], [4.382, 1.152, 10.425], [3.678, 6.838, 4.819], [9.687, 4.922, 4.894], [1.715, 0.506, 6.501], [7.029, 0.517, 10.798], [8.167, 3.781, 0.578], [5.182, 9.213, 4.03], [8.549, 0.887, 8.395], [9.153, 8.148, 10.562], [9.166, 6.366, 1.907], [10.81, 9.786, 8.902], [0.965, 7.027, 3.845], [8.278, 8.841, 7.999], [8.153, 5.939, 9.365], [7.996, 9.21, 2.031], [5.391, 10.662, 2.003], [0.527, 10.019, 4.292], [0.388, 3.041, 6.612]], "O": [[4.721, 3.928, 3.316], [1.456, 8.783, 10.405], [6.174, 5.155, 7.696], [8.974, 2.253, 5.224], [5.583, 7.722, 1.301], [5.838, 2.865, 6.377], [4.552, 9.408, 10.53], [5.604, 8.123, 6.459], [1.485, 5.477, 5.958], [10.394, 5.596, 7.497], [10.342, 4.869, 9.905], [6.486, 2.515, 9.19], [3.206, 2.728, 5.887], [4.435, 0.561, 6.428], [3.882, 7.039, 10.155], [0.505, 8.603, 6.235], [2.255, 5.162, 10.063], [5.823, 2.464, 1.463], [3.553, 5.5, 1.417], [0.72, 0.628, 2.157], [10.701, 8.626, 1.462], [8.719, 1.355, 1.981], [2.883, 2.774, 1.223], [9.815, 3.469, 2.818], [3.234, 9.135, 6.085], [2.226, 2.77, 9.482], [1.355, 1.839, 4.303], [10.004, 10.692, 0.282], [2.174, 4.713, 3.603], [9.481, 7.905, 4.286], [2.989, 10.75, 3.384]], "Si": [[4.64, 10.796, 3.498], [0.347, 1.023, 0.661], [1.585, 10.192, 9.438], [8.156, 7.741, 9.285], [10.588, 9.103, 10.62], [2.206, 6.021, 4.544], [0.025, 4.672, 6.147], [3.758, 5.46, 10.662], [4.413, 8.283, 5.295], [9.276, 2.814, 1.426], [9.136, 8.018, 1.531], [9.357, 10.265, 8.005], [4.67, 1.999, 5.706], [0.194, 8.338, 4.584], [5.172, 7.943, 10.597], [3.147, 10.548, 6.866], [1.65, 2.168, 5.891], [0.465, 10.28, 6.009], [7.07, 0.892, 9.145], [4.495, 10.593, 9.413], [5.612, 0.916, 0.789], [8.895, 3.519, 4.193], [9.334, 4.87, 8.527], [6.37, 5.815, 9.148], [5.916, 2.853, 3.188], [1.432, 0.421, 3.542], [2.859, 1.887, 10.667]]}}, "structure_relaxed_by_dft": {"cubic_cell_side_angstrom": 10.815, "positions_angstrom": {"Al": [[6.423, 8.947, 7.751], [0.989, 3.799, 10.198], [6.163, 8.997, 2.341], [6.49, 3.452, 0.017], [8.348, 10.741, 1.057], [9.474, 2.051, 6.943], [9.98, 6.23, 3.596], [8.985, 5.36, 0.358], [6.795, 3.46, 7.677], [3.223, 4.085, 2.409]], "Ba": [[2.575, 8.123, 1.937], [6.168, 5.568, 4.993], [8.188, 10.741, 4.428], [1.802, 7.059, 8.053]], "N": [[10.702, 2.604, 0.424], [5.219, 1.497, 4.12], [3.064, 10.185, 8.514], [5.411, 4.928, 10.294], [6.324, 7.607, 9.32], [1.737, 0.56, 10.605], [5.904, 10.576, 8.44], [7.276, 3.597, 3.698], [8.606, 3.612, 7.701], [9.846, 0.086, 6.491], [4.391, 1.154, 10.404], [3.681, 6.802, 4.807], [9.663, 4.912, 4.889], [1.714, 0.504, 6.491], [7.028, 0.501, 10.786], [8.157, 3.776, 0.573], [5.157, 9.19, 4.017], [8.54, 0.893, 8.376], [9.144, 8.144, 10.55], [9.184, 6.352, 1.9], [10.804, 9.775, 8.889], [0.963, 7.012, 3.839], [8.282, 8.832, 7.98], [8.145, 5.93, 9.361], [7.991, 9.191, 2.045], [5.395, 10.645, 2.014], [0.532, 9.998, 4.28], [0.38, 3.045, 6.624]], "O": [[4.715, 3.943, 3.307], [1.465, 8.761, 10.391], [6.163, 5.159, 7.696], [8.96, 2.235, 5.206], [5.58, 7.705, 1.288], [5.815, 2.865, 6.382], [4.551, 9.403, 10.503], [5.596, 8.113, 6.45], [1.468, 5.473, 5.953], [10.36, 5.606, 7.486], [10.336, 4.863, 9.893], [6.477, 2.518, 9.188], [3.194, 2.727, 5.898], [4.438, 0.539, 6.38], [3.873, 7.031, 10.122], [0.489, 8.589, 6.232], [2.238, 5.155, 10.071], [5.819, 2.459, 1.461], [3.531, 5.519, 1.432], [0.734, 0.63, 2.146], [10.698, 8.617, 1.467], [8.702, 1.35, 1.997], [2.905, 2.774, 1.222], [9.811, 3.465, 2.807], [3.213, 9.106, 6.062], [2.228, 2.769, 9.459], [1.324, 1.841, 4.313], [9.993, 10.679, 0.279], [2.149, 4.684, 3.604], [9.46, 7.89, 4.282], [2.984, 10.754, 3.394]], "Si": [[4.634, 10.785, 3.499], [0.357, 1.021, 0.651], [1.598, 10.175, 9.422], [8.159, 7.735, 9.27], [10.587, 9.089, 10.604], [2.198, 6.001, 4.537], [0.009, 4.668, 6.144], [3.747, 5.459, 10.66], [4.397, 8.255, 5.282], [9.263, 2.803, 1.418], [9.134, 8.005, 1.54], [9.36, 10.256, 7.99], [4.656, 2.002, 5.693], [0.192, 8.32, 4.577], [5.164, 7.936, 10.571], [3.143, 10.524, 6.84], [1.635, 2.167, 5.899], [0.463, 10.266, 5.994], [7.066, 0.892, 9.138], [4.499, 10.586, 9.38], [5.611, 0.905, 0.789], [8.888, 3.508, 4.179], [9.319, 4.858, 8.519], [6.36, 5.812, 9.152], [5.908, 2.864, 3.182], [1.42, 0.43, 3.541], [2.871, 1.889, 10.649]]}}, "run_times": ["melt and quench on the learned potential PET-MAD-S 1.6 (with VASP's single points, to correct its pressure), 6 runs (98 to 105 atoms): 6,285 to 7,640 s each on 4 vCPUs (AMD EPYC).", "r²SCAN+rVV10 relaxation in VASP, 6 runs (98 to 105 atoms): 227 to 2,276 s each on 16 vCPUs (AMD EPYC, Intel Xeon).", "r²SCAN response to a field in VASP, 3 runs (100 to 105 atoms): 607 to 955 s each on 16 vCPUs (Intel Xeon).", "r²SCAN+rVV10 force constants in VASP, 3 runs (100 to 105 atoms): 433 to 787 s each on 16 vCPUs (AMD EPYC, Intel Xeon).", "r²SCAN+rVV10 elastic constants in VASP, 5 runs (98 to 105 atoms): 565 to 1,068 s each on 16 vCPUs (AMD EPYC, Intel Xeon).", "HSE06 levels in VASP, 3 runs (100 to 105 atoms): 139 to 230 s each on 16 vCPUs (AMD EPYC, Intel Xeon).", "r²SCAN optical spectrum in VASP, 3 runs (100 to 105 atoms): 478 to 577 s each on 16 vCPUs (AMD EPYC).", "r²SCAN response to a field in VASP (again, by damped steps, as the Born charges had missed their sum rule) (105 atoms): 2,264 s on 16 vCPUs (AMD EPYC)."]}